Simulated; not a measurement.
{"formula": "LiClO4", "space_group": "Pnma", "property": "relaxed structure and ground state", "method": {"name": "SCAN", "program": "VASP 6.6.1", "in_general": "The crystal is relaxed with density functional theory in VASP, a plane-wave PAW code, using SCAN, a meta-GGA functional, with spin. DFT starts from a learned potential's guess (PET-MAD or PET-OMat) where that lies near the starting structure, and from the starting structure too where the guess goes far. A few collinear magnetic orders are tried wherever a moment survives, and the relaxation keeps the starting symmetry unless such an order lowers it. All this is at 0 K, for perfectly ordered crystals, without zero-point energy, spin–orbit coupling, a Hubbard U or long-range dispersion forces. VASP gives the energies, forces and stresses, and our own optimiser moves the atoms and the cell, with the stress corrected for the finite cutoff."}, "values": {"volume_Å3_per_atom": 11.63, "density_g_per_cm3": 2.53, "formation_energy_eV_per_atom": -0.653, "band_gap_eV": 7.12, "least_direct_gap_eV": 7.16, "magnetic_order": "none"}, "structure": {"cell": {"a": 8.621, "b": 6.742, "c": 4.801}, "sites": [["Li", "4a", 0, 0, 0], ["Cl", "4c", 0.1824, 0.25, 0.4653], ["O", "4c", 0.1306, 0.25, 0.7503], ["O", "4c", 0.3507, 0.25, 0.4547], ["O", "8d", 0.1279, 0.0745, 0.3287]], "relaxed_in": "SCAN", "starting_structure": "a measured one from the Crystallography Open Database", "before_relaxation": {"space_group": "Pnma", "cell": {"a": 8.657, "b": 6.913, "c": 4.832}, "sites": [["Li", "4a", 0, 0, 0], ["Cl", "4c", 0.1826, 0.25, 0.4581], ["O", "4c", 0.129, 0.25, 0.7395], ["O", "4c", 0.3499, 0.25, 0.4533], ["O", "8d", 0.1291, 0.0793, 0.3211]]}}, "measured": ["Measured at an unlisted temperature: a = 8.657 Å, b = 6.913 Å and c = 4.832 Å (Wickleder, Zeitschrift für anorganische und allgemeine Chemie 629, 1466, 2003; COD 1536552). The relaxed volume is 3.5% smaller. In the measured cell, the relaxed fractional coordinates put every atom within 0.06 Å of its measured place."], "notes_on_the_results": {"notes": ["Relaxed LiClO₄: space group Pnma, 24 atoms in the primitive cell, 11.63 Å³ per atom, 2.53 g/cm³", "Neighbours: Li has 6 O (2 at 1.99, 2 at 2.13 and 2 at 2.35 Å) [LiO₆ octahedron, uneven bonds, angles 77 to 103°]. Cl has 4 O (2 at 1.43, 1 at 1.44 and 1 at 1.45 Å). O1 has 1 Cl at 1.44 Å and 2 Li at 2.35 Å. O2 has 1 Cl at 1.45 Å and 2 Li at 2.13 Å. O3 has 1 Cl at 1.43 Å and 1 Li at 1.99 Å. The shortest Li–Li distance is 3.37 Å.", "Formation energy: −0.653 eV per atom, from bcc Li (space group Im-3m), Cl₂ molecules and O₂ molecules.", "Magnetism: no moments survive from a start with parallel spins.", "Band gap (SCAN): 7.12 eV, indirect, from the zone-boundary point k = (0, 0.5, 0) to Γ. The least direct gap is 7.16 eV, at Γ. Here k is in the reciprocal axes of the conventional cell."]}, "run_times": {"this_calculation": ["The learned potential PET-MAD, first guess at the structure, which DFT may not use (24 atoms): 15 s on 4 vCPUs (AMD EPYC).", "VASP, SCAN single point, 2 runs (24 atoms): 5.0 min (72 k-points) and 5.1 min (24 k-points, spin-polarised, light settings) on 4 vCPUs.", "The learned potential PET-OMat, finite-difference Hessian to precondition DFT's relaxation (24 atoms): 8 s on 4 vCPUs (Intel Xeon).", "VASP, SCAN relaxation (24 atoms, 24 k-points, 5 steps): 7.1 min on 16 vCPUs (AMD EPYC).", "VASP, SCAN single point with band energies (24 atoms, 36 k-points, bands at 85 k-points): 7.2 min on 16 vCPUs (Intel Xeon).", "Together these used 4.5 vCPU-hours."]}}